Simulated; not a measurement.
{"material": "amorphous In₂O₃", "defect": "Mg in place of In", "method": "These results are calculated by density functional theory, in the hybrid HSE06 unless a key names another functional. The film is modelled by 6 periodic cells, with no surface, which were chosen from 8 for a low energy and a wide gap. First the learned potential PET-MAD-S 1.6 quenched them from the melt at about 60 K/ps, with springs to keep hot anions from pairing. r²SCAN then aged each by keeping whichever of over 100 local disturbances lowered it, and r²SCAN+rVV10 relaxed it to zero stress. Plain r²SCAN then relaxed its atoms once more. Each site is a random In atom of a cell. The film only relaxes about the defect, and isn't melted or annealed with it, so an impurity that was there during growth may be bonded otherwise. Our plane-wave PAW DFT code relaxed each charge at fixed volume and spin, first in r²SCAN (500 eV) from distorted starts and from the neighbouring charges' structures, and then in HSE06 (450 eV) from the best of those, at the k-point (¼, ¼, ¼), with Γ too for the band edges. Spin–orbit coupling and zero-point motion are left out. Charged cells have Kumagai and Oba's correction, and vertical levels that of Gake et al., both in our own code, with the film's dielectric constants from perturbation theory in r²SCAN, at Γ in one to three of its cells.", "known_error": "In our tests, mostly on vacancies, H and main-group guests in oxides and nitrides, a site's thermodynamic level in HSE06 moved by 0.05 eV in VASP at the same structures (root mean square), by 0.2 in a cell four times as large, and by 0.2 with 60% more starts, which moved a mean of six sites by 0.1. Most hardly moved, and a few by 1 eV or more. Those starts moved HSE06's vertical levels by 0.4 eV, and formation energies in both HSE06 and r²SCAN by 0.2, apart from two sites in Si₃N₄. Where we compared them, HSE06's gaps of such cells lay from about 1.5 eV under measured ones (SiO₂ and AlN) to about 1 over (Nb₂O₅), so whether a level near an edge is in a real film's gap isn't settled.", "check_against_measurements": "In HSE06, eleven vertical levels in amorphous oxides were 0.9 eV from measured absorption, photoemission and detrapping energies (root mean square), which misses our bar of 0.6, though an absorption also has the attraction that these leave out. The error in a change was 1.2 eV, against 2.1 for predicting none. HSE06's thermodynamic levels in two silicate glasses failed against redox potentials in melts: under 80% of pairs were in order, and changes were worse than predicting none. A melt compensates each charge and these cells don't, and the errors follow the defect's charge, by about 1 eV for each unit.", "definitions": "A level is the Fermi level at which two relaxed charges are equal in energy, whatever barrier lies between them. A vertical level keeps the atoms of its first charge, and has no attraction between electron and hole. Each method's edges are its own highest filled and lowest empty levels of the same cell with nothing added. They can be tail states, and they and the film's own traps can lie on the miscoordinated atoms that a fast quench leaves. U is the level at which a charge gains an electron less that at which it loses one. It is given only at sites where every carrier is on or beside the defect, and the spin on the Mg changes in both steps with no bond between anions made or broken, so its mean needn't be the difference of the mean levels. A carrier counts as spread if under about half of it lies in a sphere of 15 atoms' volume. So small a cell can't hold a shallow, hydrogen-like state. A state with no unpaired electron is spin-restricted. Each method has its own state of each charge, which is the lowest that it found, except that one with a spread carrier has to be 0.7 eV lower to count, and one with a carrier trapped elsewhere 0.5 eV. Charges that weren't tried can be lower, as the film itself can trap further carriers. A bond is any contact within 0.45 Å of the covalent radii's sum that no third atom bridges at over 80°. Formation energies have the Fermi level at the method's own valence edge, and exchange atoms with hcp Mg and tetragonal In. They leave out what the glass itself gained, where undoing the defect shows a gain. If the Mg held all the change, its formal valence would be the charge plus 3. An atom's spin or share is that in its Voronoi cell.", "charges_tried": ["0", "−1"], "site": "5 of 6", "place_angstrom": [2.15, 0.8, 6.39], "bonds_of_the_In_that_was_there_in_r2scan": "O at 2.10, O at 2.11, O at 2.15, O at 2.23, O at 2.35, O at 2.36 Å", "the_host_cells_atoms_by_number_of_bonds_in_r2scan": {"In": {"4": 1, "5": 16, "6": 25}, "O": {"3": 18, "4": 45}}, "structure_before_relaxing_made_from_the_r2scan_host": {"lattice_angstrom": [[11.082, 0.088, -0.515], [0.084, 11.219, 0.023], [-0.516, 0.017, 11.372]], "positions_angstrom": {"In1": [3.21, 7.1, 1.6], "In2": [7.76, 7.06, 2.15], "In3": [7.23, 2.77, 7.62], "In4": [1.59, 1.68, 11.07], "In5": [4.67, 5.06, 7.81], "In6": [4.17, 2.0, 8.85], "In7": [0.44, 5.51, 0.31], "In8": [4.69, 6.57, 4.82], "In9": [-0.03, 9.4, 11.03], "In10": [6.62, 4.74, 10.38], "In11": [10.27, 2.87, 4.94], "In12": [2.03, 4.19, 6.14], "In13": [7.79, 0.8, 4.27], "In14": [5.88, 9.59, 2.87], "In15": [7.46, 8.31, 5.59], "In16": [10.37, 0.81, 7.76], "In17": [8.93, 3.39, 1.87], "In18": [9.41, 5.43, 7.63], "In19": [0.04, 0.72, 2.55], "In20": [10.26, 8.63, 7.57], "In21": [7.61, 4.67, 4.9], "In22": [3.17, 10.27, 1.17], "In23": [5.38, -0.2, 6.3], "In24": [1.41, 6.4, 8.99], "In25": [2.42, 9.97, 8.76], "In26": [5.77, 4.24, 2.2], "In27": [1.27, 4.18, 2.99], "In28": [5.88, 1.47, 0.74], "In29": [9.35, 2.78, 10.25], "In30": [10.54, 6.9, 4.77], "In31": [8.58, 10.85, 1.21], "In32": [5.67, 8.15, 8.27], "In33": [0.11, 8.11, 2.44], "In34": [7.49, 10.87, 8.99], "In35": [2.67, 9.39, 4.57], "In36": [10.71, 10.42, 4.84], "In37": [3.27, 1.39, 3.31], "In38": [5.89, 9.52, -0.27], "In39": [2.9, 4.56, 11.06], "In40": [8.24, 7.45, 10.25], "In41": [4.92, 3.01, 5.35], "O42": [6.7, 10.21, 4.72], "O43": [1.82, 8.74, 1.4], "O44": [0.97, 8.45, 9.26], "O45": [10.6, 10.17, 0.95], "O46": [9.93, 4.34, 0.31], "O47": [9.5, 8.92, 5.66], "O48": [8.37, 2.82, 3.85], "O49": [9.68, 10.19, 8.94], "O50": [6.86, 9.66, 7.29], "O51": [3.96, 1.11, 5.29], "O52": [8.23, 4.2, 9.09], "O53": [4.55, 5.49, 1.16], "O54": [7.71, 6.32, 0.2], "O55": [0.66, 10.52, 7.33], "O56": [10.6, 7.63, -0.2], "O57": [1.55, 10.74, 10.7], "O58": [6.84, 0.37, 2.34], "O59": [4.86, 2.38, 2.39], "O60": [2.57, 0.8, 8.45], "O61": [7.72, 5.04, 2.74], "O62": [6.73, 0.17, 10.93], "O63": [2.75, 3.33, 4.2], "O64": [5.63, 3.45, 9.09], "O65": [1.21, 6.13, 2.27], "O66": [6.93, 8.95, 9.85], "O67": [3.42, 7.65, 3.67], "O68": [1.97, 0.9, 1.71], "O69": [6.42, 7.64, 3.71], "O70": [8.74, 7.32, 8.28], "O71": [9.57, 11.17, 3.2], "O72": [7.42, 9.04, 1.39], "O73": [0.33, 4.84, 4.98], "O74": [9.01, 3.77, 6.41], "O75": [10.92, 2.77, 2.84], "O76": [11.05, 2.01, 9.34], "O77": [1.33, 0.1, 4.44], "O78": [5.76, 7.34, 6.39], "O79": [4.69, 11.21, 0.14], "O80": [4.67, 8.66, 1.22], "O81": [0.08, 6.66, 7.31], "O82": [2.88, 4.98, 8.99], "O83": [5.43, 4.7, 4.19], "O84": [6.99, 3.3, 0.66], "O85": [9.53, 1.6, 0.71], "O86": [5.79, 12.0, 8.19], "O87": [5.74, 6.25, 9.14], "O88": [3.49, 2.55, 10.79], "O89": [9.59, 0.9, 5.74], "O90": [1.75, 3.68, 0.8], "O91": [9.65, 7.33, 2.91], "O92": [4.15, 9.03, 9.37], "O93": [0.89, 2.47, 6.62], "O94": [6.27, 4.3, 6.54], "O95": [0.7, 8.58, 4.52], "O96": [3.92, 10.51, 3.19], "O97": [3.43, 9.99, 6.46], "O98": [1.84, 6.4, 11.13], "O99": [6.57, 1.68, 5.75], "O100": [8.49, 1.46, 8.64], "O101": [3.35, 5.79, 6.27], "O102": [3.7, 3.16, 7.07], "O103": [-0.19, 5.17, 9.62], "O104": [8.58, 6.38, 5.56], "Mg105": [2.15, 0.8, 6.39]}}, "gap_in_hse06_ev": 2.21, "gap_in_r2scan_ev": 1.24, "levels": [{"charges": "0/−1", "above_valence_edge_in_hse06_ev": 1.07, "below_conduction_edge_in_hse06_ev": 1.14, "above_valence_edge_in_r2scan_ev": 0.08, "notes_on_hse06": ["Here a carrier lies mainly on the film's atoms beyond the defect's first neighbours at charge 0, in a trap that the film has anyway or that the defect made."]}], "states_in_hse06": [{"charge": "0", "unpaired_electrons": 1, "carriers": "some trapped elsewhere in the film", "lowest_of_the_charges_tried_at_fermi_levels": "below 1.07 eV", "formation_energy_in_r2scan_ev": -0.35, "bonds_of_the_added_Mg": "O at 1.97, O at 2.00, O at 2.02, O at 2.17, O at 2.36 Å", "atoms_with_most_spin": [{"atom": "O97", "spin": 0.88, "from_the_added_atom_angstrom": 3.3, "bonds": "In at 2.16, In at 2.34 Å"}], "other_minima": [{"uncorrected_energy_over_this_in_hse06_ev": 0.68, "unpaired_electrons": 1, "carriers": "on or beside the defect"}], "unpaired_electrons_tried_in_either_method": [1], "starts": {"HSE06": 3, "r²SCAN": 11}, "largest_force_ev_per_angstrom": 0.02, "relaxed_positions_of_atoms_that_moved_over_0.15_angstrom": {"In3": [7.3, 2.64, 7.47], "In4": [1.26, 1.79, 11.35], "In6": [4.02, 1.93, 8.84], "In7": [0.41, 5.38, 0.4], "In9": [-0.06, 9.37, 11.19], "In10": [6.5, 4.9, 10.36], "In12": [1.85, 4.34, 6.61], "In16": [10.56, 1.25, 7.57], "In18": [9.2, 5.47, 7.67], "In19": [0.04, 0.7, 2.74], "In20": [10.12, 8.74, 7.67], "In23": [5.46, -0.05, 6.28], "In24": [1.13, 6.47, 9.12], "In25": [2.21, 10.06, 8.9], "In27": [1.38, 4.17, 3.15], "In29": [9.12, 2.68, 10.25], "In32": [5.49, 8.27, 8.22], "In39": [3.02, 4.45, 10.83], "In40": [8.31, 7.73, 10.24], "In41": [4.74, 3.1, 5.4], "O44": [0.84, 8.49, 9.41], "O45": [10.65, 10.12, 1.12], "O49": [9.34, 9.74, 9.41], "O50": [6.77, 9.81, 7.33], "O52": [7.91, 4.0, 9.08], "O54": [7.73, 6.45, 0.09], "O55": [0.32, 10.45, 7.63], "O56": [10.61, 7.53, -0.07], "O57": [1.44, 10.84, 10.77], "O59": [4.82, 2.38, 2.19], "O60": [2.86, 0.45, 7.91], "O63": [2.75, 3.14, 4.28], "O64": [4.83, 3.88, 9.62], "O66": [6.73, 8.97, 9.81], "O68": [1.94, 0.82, 1.85], "O70": [8.56, 7.33, 8.25], "O73": [0.36, 4.85, 5.16], "O76": [10.94, 2.17, 9.4], "O77": [1.36, 0.06, 4.65], "O78": [5.63, 7.55, 6.3], "O81": [-0.07, 6.73, 7.38], "O82": [2.45, 5.03, 8.59], "O86": [5.91, 12.35, 8.22], "O87": [5.61, 6.36, 9.02], "O88": [3.02, 2.39, 10.57], "O90": [1.72, 3.68, 0.98], "O92": [3.96, 9.06, 9.38], "O93": [0.76, 2.46, 6.81], "O94": [6.15, 4.22, 6.65], "O97": [3.84, 9.57, 6.24], "O98": [1.86, 6.19, 11.09], "O100": [8.61, 1.34, 8.52], "O101": [3.48, 5.58, 6.09], "O102": [3.53, 3.05, 7.11], "O103": [-0.46, 5.25, 9.71], "Mg105": [2.27, 1.26, 6.21]}}, {"charge": "−1", "unpaired_electrons": 0, "lowest_of_the_charges_tried_at_fermi_levels": "above 1.07 eV", "formation_energy_in_r2scan_ev": -0.27, "correction_included_in_hse06_ev": 0.16, "bonds_of_the_added_Mg": "O at 1.96, O at 1.99, O at 2.03, O at 2.16, O at 2.39 Å", "other_minima": [{"uncorrected_energy_over_this_in_hse06_ev": 0.11, "unpaired_electrons": 0}], "unpaired_electrons_tried_in_either_method": [0], "starts": {"HSE06": 3, "r²SCAN": 8}, "largest_force_ev_per_angstrom": 0.013, "relaxed_positions_of_atoms_that_moved_over_0.15_angstrom": {"In3": [7.29, 2.6, 7.46], "In4": [1.29, 1.77, 11.34], "In6": [4.02, 1.98, 8.85], "In7": [0.38, 5.38, 0.4], "In9": [-0.06, 9.37, 11.19], "In10": [6.5, 4.91, 10.36], "In12": [1.88, 4.37, 6.62], "In16": [10.59, 1.25, 7.58], "In18": [9.24, 5.46, 7.67], "In19": [0.07, 0.7, 2.77], "In20": [10.12, 8.73, 7.68], "In24": [1.16, 6.47, 9.14], "In25": [2.2, 10.07, 8.86], "In27": [1.39, 4.17, 3.14], "In29": [9.08, 2.61, 10.27], "In32": [5.38, 8.3, 8.06], "In36": [10.76, 10.44, 4.98], "In38": [5.7, 9.21, -0.3], "In39": [3.02, 4.44, 10.85], "In40": [8.27, 7.78, 10.23], "In41": [4.77, 3.08, 5.41], "O44": [0.83, 8.49, 9.41], "O45": [10.66, 10.13, 1.12], "O46": [9.81, 4.26, 0.24], "O49": [9.31, 9.72, 9.43], "O52": [7.9, 3.96, 9.09], "O54": [7.71, 6.48, 0.09], "O55": [0.31, 10.44, 7.63], "O56": [10.58, 7.53, -0.06], "O57": [1.47, 10.82, 10.8], "O59": [4.86, 2.34, 2.23], "O60": [2.65, 0.63, 8.07], "O62": [6.98, 0.42, 10.9], "O63": [2.78, 3.17, 4.26], "O64": [4.83, 3.9, 9.61], "O66": [6.66, 9.0, 9.76], "O68": [1.95, 0.82, 1.86], "O73": [0.39, 4.86, 5.16], "O76": [10.92, 2.13, 9.43], "O77": [1.37, 0.09, 4.67], "O78": [5.87, 7.24, 6.35], "O79": [4.85, 11.05, 0.22], "O82": [2.46, 5.0, 8.63], "O85": [9.64, 1.56, 0.82], "O86": [5.86, 12.3, 8.2], "O87": [5.55, 6.43, 9.08], "O88": [3.12, 2.36, 10.69], "O90": [1.71, 3.67, 0.96], "O92": [3.89, 8.99, 9.35], "O93": [0.75, 2.5, 6.81], "O94": [6.16, 4.19, 6.66], "O97": [3.93, 9.54, 6.33], "O98": [1.85, 6.19, 11.11], "O100": [8.61, 1.31, 8.48], "O101": [3.46, 5.66, 6.14], "O102": [3.55, 3.09, 7.1], "O103": [-0.43, 5.23, 9.7], "Mg105": [2.26, 1.26, 6.25]}}]}